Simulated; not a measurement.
{"formula": "ScTaGa", "space_group": "P4/nmm", "property": "orbital make-up of the electronic states", "method": {"name": "r²SCAN, with Löwdin's projections of the states", "program": "our DFT code", "known_error": "In our tests on 61 crystals, our DFT code and VASP agreed within 0.05 eV on a centre and 1 point on a share nine times in ten, but another choice of orbitals often changes a share by 10 to 60% of itself, and typically moves a centre by 0.1 eV, or by 0.3 for an early metal's d and 0.7 for a metal's p."}, "notes": ["Our DFT code projects the states on free atoms' orbitals, made orthogonal by Löwdin's method, and our own script averages over energy, so counts and shares are approximate.", "A shell's centre is the mean energy of the middle 80% of its filled states, over all its element's atoms, and its marks are the means around their 10% and 90% points. Its count includes its share of the bonds, so a formally empty shell has one too.", "Energies are from the Fermi level, and states are counted down to −17 eV. A shell may have gaps between its marks, so its centre is a mean and needn't be a level. Weight in a distant band can pull a mark far out, and the centre too.", "Densities of states are of both spins, and are converged to about 5%, except beside narrow peaks and in dips. Those at the Fermi level are averaged over about 0.1 eV, so beside a steep edge they take in its tail.", "The rest of the states lies in shells that aren't named, such as most elements' outer s, or in no orbital, as between the atoms. Most metals' empty p shells aren't projected on, so their neighbours' counts and shares take in part of that weight.", "The d shell of Sc is wide enough to take in part of the neighbours' states, so its weight in the filled states and at the Fermi level can be too high.", "These states are calculated without spin–orbit coupling, which would split Ta 5d."], "values": {"filled_shells": {"Sc 3d": {"electrons_per_atom": 1.7, "centre_eV": -1.47, "lower_mark_eV": -4.8, "upper_mark_eV": -0.4}, "Ta 5d": {"electrons_per_atom": 4.0, "centre_eV": -1.77, "lower_mark_eV": -4.5, "upper_mark_eV": -0.5}, "Ga 4s": {"electrons_per_atom": 1.2, "centre_eV": -6.5, "lower_mark_eV": -7.8, "upper_mark_eV": -2.9}, "Ga 4p": {"electrons_per_atom": 2.7, "centre_eV": -2.01, "lower_mark_eV": -4.3, "upper_mark_eV": -0.6}}, "states_at_the_fermi_level_per_eV_per_atom": 0.34, "mean_states_per_eV_per_atom_in_ranges_from_the_fermi_level": {"−1.5 to 0 eV": 1.01, "−0.3 to 0 eV": 0.55, "0 to 0.3 eV": 0.39, "0 to 1.5 eV": 0.63}, "shares_at_the_fermi_level_percent": {"Ta 5d": 46, "Sc 3d": 30, "Ga 4p": 19, "Ga 4s": 1, "the rest": 5}, "states_at_the_fermi_level_per_eV_per_atom_of_its_element": {"Sc 3d": 0.31, "Ta 5d": 0.46, "Ga 4s": 0.008, "Ga 4p": 0.19}}, "structure": {"origin_choice": 2, "cell": {"a": 3.928, "c": 7.517}, "sites": [["Sc", "2c", 0.25, 0.25, 0.3408], ["Ta", "2a", 0.75, 0.25, 0], ["Ga", "2c", 0.25, 0.25, 0.7329]], "relaxed_in": "r²SCAN", "starting_structure": "a calculated one from the Alexandria database"}, "ground_state": {"method": "r²SCAN", "program": "our DFT code", "energy_above_hull_meV_per_atom": 17, "magnetic_order": "none"}, "notes_on_the_results": {"notes": ["Within 1.5 eV of the Fermi level the density of states, per eV and atom and averaged over about 0.1 eV, is highest (1.56) at −1.05 eV. It stays above half of that from −1.63 to −0.43 eV, which reaches beyond those 1.5 eV. Within 1.5 eV of the Fermi level it is lowest (0.33) at +0.05 eV."]}, "run_times": {"this_property": ["Our DFT code, r²SCAN single point with density of states (6 atoms, 405 k-points, 2,601-point k-mesh for the density of states): 30 s on 4 vCPUs (AMD EPYC)."]}}